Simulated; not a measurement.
{"step": "HCOOH* → HCO* + OH*", "covered_by": "Me-amd*, 4 in the cell, or 2.5 a nm²", "abbreviations": {"Me-amd": "N,N'-dimethylacetamidinate, C4H9N2"}, "face": "Ir(111)", "about": "Part of a network of reactions for the thermal atomic layer deposition of Ir on itself. The slab was cut from the crystal at rev-vdW-DF2's lattice (a = 3.859 Å), and is 11.1 Å thick, with its lowest 67% of atoms held. In rev-vdW-DF2's tests of this slab with Cl, CO and an adatom, a finer k-mesh than the energies' moved an energy of adsorption by up to 0.02 eV (1.0%), a wider cell (where the site was the same) by 0.05 eV (2.3%), and more held layers by 0.06 eV (2.9%), where the percentages are of those energies' mean size.", "method": "Plane-wave PAW DFT in our DFT code. rev-vdW-DF2 made the structures and vibrations, from starts that learned potentials proposed, and r²SCAN+rVV10, optB88-vdW and RPBE are single points on those structures. optB88-vdW is close kin to rev-vdW-DF2, so their agreement shows little. RPBE has no dispersion, so it binds large fragments too weakly, to the slab and to each other. A star marks what is adsorbed. Energies are electronic, with no zero-point energy unless they say so. PET-MAD ran with D3 dispersion. The slab is Ir150, with its lowest 100 atoms held, in a cell of 1.61 nm² by 30 Å, with a dipole correction. Its k-mesh is 2×2 shifted for structures and 3×3 shifted for energies, which are extrapolated from a Gaussian smearing of 0.2 eV. Each energy had a search for lower electronic states. rev-vdW-DF2's also tested for a magnet, and the other methods have spin only where it found one. In a bond or a structure the slab's atoms are marked (s) and the layer's (l), and z is from the slab's highest atom under the layer alone. Atoms count as bonded within 1.22 times the sum of their covalent radii plus 0.1 Å, and hollows of different stacking aren't told apart. Wavenumbers are with the slab held still, so by the reduced mass the stretch of a bond to one of its atoms is too low, by up to about half where that atom is much the lighter. The layer is held still too, so the stretch of a heavy atom's bond to one of its light atoms can be several times too low. The layer's copies are spectators, and whatever the equation names is added to them. Every structure has that same count, which stay whole on the slab but are arranged anew, and its energy is taken against the layer alone, as its own search arranged it, which needn't be the lowest way. What is added can squeeze the spectators into the rest of a small cell, which can cost more than on a wide face at this coverage. Only a metal atom that is added, bare or in a complex, may bond to spectators, and not if one of its ligands is their like. Any other bond to one counts as another species, and so as another step. Whether such a layer would form, or last at a process's temperature, isn't tested here. Each reactant and product is at its lowest found, in a cell of its own with the whole layer.", "the_layer_alone_in_rev-vdW-DF2": {"copies_by_their_bonds": {"N to 1 Ir (×2)": 4}}, "search": "The learned potential PET-MAD began 18 scans and 40 guesses with the bonds half made, tried tops in 64 further arrangements of the spectators, and refined the lowest. DFT tried 3 of its lowest paths, and a lower one may exist. Moves between sites, of the spectators too, are taken to be faster than the step.", "known_errors": ["Against 15 barriers of small molecules on Ru, Rh, Ir and NiAl, derived from measurements (three are those of functionals that match molecular beams, one of them RPBE), the mean absolute error was 0.41 eV (46% of the mean size) in rev-vdW-DF2, 0.50 (55%) in r²SCAN+rVV10, 0.35 (39%) in optB88-vdW and 0.16 (18%) in RPBE. On average rev-vdW-DF2 put the 7 from the gas 0.56 eV (77%) too low, the 5 splittings on the surface 0.29 eV (31%) too low and the 3 recombinations 0.28 eV (22%) too high. In rev-vdW-DF2, 29 differences between them of over 0.2 eV (0.87 on average) were 58% off, and 86% had the right sign. So rev-vdW-DF2 missed our pass mark (0.2 eV and 25%, with differences under 50% off and 85% right in sign). RPBE met it. Trends between faces are barely tested. No measured case had a halogen, a precursor or a large ligand, or was on Mo or a silicide.", "That check is of clean faces. Among spectators only two values were checked, water's binding among O on Ru and CO's barrier to burning among O on Rh (with 0.44 of a layer, against the measured 0.5), and the mean absolute error was 0.18 eV (20% of the mean size) in rev-vdW-DF2, 0.33 (37%) in r²SCAN+rVV10, 0.18 (21%) in optB88-vdW and 0.27 (30%) in RPBE. These are too few for a pass.", "A lower arrangement may exist. A fragment that is no step's reactant has seldom had such a start.", "Of 161 random states and tops on covered faces, a search twice as long from another seed found one lower by over 0.1 eV for 29 (18%), by 1.12 eV at most, and only a higher one for 25. It found one for 1 of the 2 that had none.", "In 14 random cases with no spin in the narrower cells, VASP's r²SCAN+rVV10 gave the saddles' heights over their two ends within 0.008 eV of this program's on average (1.0% of their mean size), and 0.04 eV at worst."], "outcome": "The top is a saddle that was converged on DFT's forces, with a negative curvature along its mode. DFT relaxations from its two sides gave the structures before and after it. Those could stop at 0.05 eV/Å, so either may be a shelf and no true minimum.", "top_above_the_reactants_eV": {"covered": {"rev-vdW-DF2": 0.41, "r²SCAN+rVV10": 0.2, "optB88-vdW": 0.47, "RPBE": 1.08, "range": "0.88 eV, 163% of their mean size (0.27 eV without RPBE)"}, "clean": {"rev-vdW-DF2": 0.39, "r²SCAN+rVV10": 0.32, "optB88-vdW": 0.39, "RPBE": 0.68}}, "top_above_the_free_molecule_eV": {"covered": {"rev-vdW-DF2": -0.44, "r²SCAN+rVV10": -0.74, "optB88-vdW": -0.49, "RPBE": 0.73, "range": "1.47 eV, 245% of their mean size (0.30 eV without RPBE)", "signs": "differ, but only by RPBE's"}, "clean": {"rev-vdW-DF2": -0.35, "r²SCAN+rVV10": -0.65, "optB88-vdW": -0.37, "RPBE": 0.62}}, "top_above_the_products_eV": {"covered": {"rev-vdW-DF2": 0.21, "r²SCAN+rVV10": 0.18, "optB88-vdW": 0.25, "RPBE": 0.51, "range": "0.33 eV, 115% of their mean size (0.07 eV without RPBE)"}, "clean": {"rev-vdW-DF2": 0.27, "r²SCAN+rVV10": 0.32, "optB88-vdW": 0.27, "RPBE": 0.3}}, "reaction_energy_eV": {"covered": {"rev-vdW-DF2": 0.2, "r²SCAN+rVV10": 0.01, "optB88-vdW": 0.22, "RPBE": 0.57, "range": "0.56 eV, 224% of their mean size (0.21 eV without RPBE)", "signs": "too near zero to tell"}, "clean": {"rev-vdW-DF2": 0.11, "r²SCAN+rVV10": 0.0, "optB88-vdW": 0.12, "RPBE": 0.38}}, "rise_of_the_top_from_the_clean_face_eV": {"rev-vdW-DF2": -0.09, "r²SCAN+rVV10": -0.09, "optB88-vdW": -0.13, "RPBE": 0.11, "range": "0.24 eV, 229% of their mean size (0.04 eV without RPBE)", "signs": "differ, but only by RPBE's"}, "rates": {"about": "By transition-state theory, at kT/h over the highest in free energy of the top and the two sides, with no tunnelling, diffusion or count of equivalent paths. Where two fragments meet, a constant is per site, and is to be multiplied by both coverages. The adsorbate's atoms vibrate harmonically on a rigid slab, with imaginary modes and those under 50 cm⁻¹ raised to that, which understates the entropy of what is loosely bound. They leave out the layer's own vibrations and the entropy of its arrangements.", "°C": [200, 300, 400], "forward": {"rev-vdW-DF2_zero_point_change_to_the_top_eV": -0.02, "rev-vdW-DF2_prefactor_over_the_top_at_300_°C_per_s": "2.2e+10", "log10_rate_constant_per_s": {"rev-vdW-DF2": [6.2, 6.9, 7.4], "r²SCAN+rVV10": [8.5, 8.8, 9.0], "optB88-vdW": [5.6, 6.4, 7.0], "RPBE": [-0.9, 1.0, 2.4], "range": [9.4, 7.8, 6.6], "range_without_RPBE": [2.9, 2.4, 2.0]}}, "backward": {"rev-vdW-DF2_zero_point_change_to_the_top_eV": 0.04, "rev-vdW-DF2_prefactor_over_the_top_at_300_°C_per_s": "6.5e+11", "log10_rate_constant_per_s": {"rev-vdW-DF2": [9.2, 9.6, 9.9], "r²SCAN+rVV10": [9.5, 9.8, 10.1], "optB88-vdW": [8.8, 9.3, 9.6], "RPBE": [6.0, 7.0, 7.6], "range": [3.5, 2.8, 2.5], "range_without_RPBE": [0.7, 0.5, 0.5]}}, "from_the_gas": {"about": "Of an ideal gas that is trapped at every collision, and then either leaves or takes this step, on 15 sites a nm². It assumes a free way to where the path begins, which may be a ready hole in the layer, so the real chance may be orders of magnitude lower.", "collisions_per_site_and_s_at_10_Pa": [12000.0, 11000.0, 10000.0], "log10_chance_per_collision_if_the_way_in_is_free": {"rev-vdW-DF2": [-0.6, -1.3, -1.8], "r²SCAN+rVV10": [0.0, 0.0, -0.1], "optB88-vdW": [-0.3, -0.8, -1.4], "RPBE": [-13.0, -11.6, -10.5], "range": [13.0, 11.6, 10.4], "range_without_RPBE": [0.6, 1.3, 1.7]}}}, "in_rev-vdW-DF2": {"apart": {"HCOOH*": "no bond to the slab", "HCO*": "C to 1 Ir; O to 1 Ir", "OH*": "O to 1 Ir"}, "along_the_path": {"before": {"eV_against_the_top_on_the_structures_mesh": -0.11, "parting_C2–O4_Å": 1.54, "bonded": "O to 1 Ir (×2); C to 1 Ir"}, "top": {"eV_against_the_top_on_the_structures_mesh": 0.0, "parting_C2–O4_Å": 1.95, "bonded": "O to 1 Ir (×2); C to 1 Ir"}, "after": {"eV_against_the_top_on_the_structures_mesh": -0.08, "parting_C2–O4_Å": 2.51, "bonded": "O to 1 Ir (×2); C to 1 Ir"}}, "at_the_top": {"bonds_to_the_slab_Å": {"O1–Ir(s)": [2.14], "C2–Ir(s)": [2.02], "O4–Ir(s)": [2.09]}, "own_bonds_Å": {"O1–C2": 1.29, "C2–H3": 1.11, "O4–H5": 0.98}, "bader_charge_e": -0.71, "bader_charges_e": {"O1": -1.07, "C2": 0.73, "H3": 0.04, "O4": -0.95, "H5": 0.54}, "work_function_eV": {"the_layer_alone": 3.1, "with_it": 3.08}, "wavenumbers_cm-1": "226i 168 211 243 382 404 439 599 763 887 917 1178 1251 2890 3504", "to_the_nearest_spectators_Å": ["H5–N(l) 2.18", "O1–H(l) 2.36", "H3–C(l) 2.62"], "structure_Å": "O1 0.00 0.00 1.97; C2 -0.36 1.23 1.84; H3 -0.73 1.74 2.75; O4 1.40 2.07 1.96; H5 1.87 1.28 2.31; Ir(s) 0.36 -0.53 -0.08; Ir(s) -0.93 1.82 -0.01; Ir(s) 1.76 1.94 -0.10; N(l) 3.28 -0.36 2.06; H(l) -1.33 -1.44 3.28; C(l) -2.99 3.06 2.70"}}, "notes": ["HCOOH* is bound differently on the clean face (O to 1 Ir), so the two faces' values are of unlike states.", "Some of the clean face's values are from a cell of another width."], "doubts": ["The barrier to getting through the layer from the gas has no estimate here, and may be what limits this step."], "run_times": ["a search for a fragment's layers with the learned potential PET-MAD (270 atoms): 10,262 s on 16 vCPUs (AMD EPYC).", "anneals by molecular dynamics, and relaxations with a learned potential, and not DFT (210 atoms): 48 s on one shared H100.", "relaxations with a learned potential, and not DFT (210 atoms): 1 s on one shared H100.", "rev-vdW-DF2 relaxation of a slab in our DFT code, 4 runs (210 atoms): 426 to 557 s each on 16 vCPUs (AMD EPYC).", "rev-vdW-DF2 single point on a slab in our DFT code, with a search for lower electronic states, 2 runs (210 to 215 atoms): 713 to 1,086 s each on 32 vCPUs (AMD EPYC, Intel Xeon).", "a search for a fragment's poses with the learned potential PET-MAD (155 atoms): 1,364 s on 16 vCPUs (AMD EPYC).", "a search for a step's saddles with the learned potential PET-MAD, 2 runs (155 to 215 atoms): 1,140 to 5,004 s each on 16 vCPUs (AMD EPYC).", "a search for a fragment's poses among spectators with the learned potential PET-MAD (215 atoms): 1,795 s on 16 vCPUs (AMD EPYC).", "rev-vdW-DF2 search for a saddle and its ends in our DFT code, with the learned potential PET-MAD choosing the steps (215 atoms): 3,139 s on 16 vCPUs (Intel Xeon).", "r²SCAN+rVV10 single point on a slab in our DFT code, with a search for lower electronic states, 2 runs (210 to 215 atoms): 312 to 612 s each on 32 vCPUs (AMD EPYC, Intel Xeon).", "optB88-vdW single point on a slab in our DFT code, with a search for lower electronic states, 2 runs (210 to 215 atoms): 191 to 194 s each on 32 vCPUs (AMD EPYC, Intel Xeon).", "RPBE single point on a slab in our DFT code, with a search for lower electronic states, 2 runs (210 to 215 atoms): 150 to 217 s each on 32 vCPUs (AMD EPYC, Intel Xeon).", "rev-vdW-DF2 single point on a slab in our DFT code, with a search for lower electronic states (210 atoms): 254 s on 16 vCPUs (Intel Xeon).", "rev-vdW-DF2 force constants of an adsorbate by finite differences in our DFT code (215 atoms): 2,566 s on 16 vCPUs (Intel Xeon)."]}